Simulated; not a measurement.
{"material": "amorphous SiO₂/largely crystalline HfO₂ with an oxide layer of 75% Pm and 25% W", "family": "dipole layers between amorphous silica and largely crystalline hafnia", "design": {"dopant": "W", "codopant": "Pm", "share": 75}, "added_cations_1e14_per_cm2": {"Pm": 5.44, "W": 1.81}, "method": "Learned potentials made this structure. NEP89 quenched the two films, and PET-MAD relaxed them, and then, with every mass set to 25 u, melted the middle of the stack at 5000 K, held it at 3200 K for 4.5 ps, cooled it to 1400 K in 9 ps and then to 100 K, and relaxed it. r²SCAN in our DFT code at 500 eV (PAW, Γ point, dipole correction) then relaxed it for up to 12 steps, towards 0.12 eV/Å. Atoms tagged 0 stayed where the potentials put them, and those tagged 2 moved as one body. The undoped stacks' and crystalline oxides' values were calculated beforehand in our DFT code, with the same PAW files. A threshold shift is the vacuum step of a blank, which is the same stack with a layer of HfO₂, less this stack's. The learned potential is poor for open 4f shells, so it melted La in place of Pm, and only the DFT relaxation tells the two apart. There Pm is trivalent, with its 4f electrons held in the core, so their levels are left out of the gap.", "check_against_measurements": "This method missed its check: for six elements, differences between mean shifts were 0.32 V off, where 0.25 was allowed and predicting no change gives 0.44. That supports a large change's direction, and not its size. The other quantities are unchecked. No measured shift was compared for Pm. No measured shift was compared for W.", "limits": "There is no silicon channel, gate metal or fixed charge, and the layer was put at the interface by hand. The potentials have no explicit long-range electrostatics. PET-MAD's energies favour large dipoles more than r²SCAN's do, so it probably exaggerates differences between layers. The slab's free faces can set its gap. The melt's height is fixed by an assumed volume for each oxide, which the added thickness mostly repeats.", "note": "This is one small glass. Its step scatters from glass to glass by 0.6 to 1.2 V, depending on the layer, so only the mean of many is a prediction. A state's shares are as our DFT code divides it among the atoms, and another division would give other shares.", "caution": "Some of these results are doubtful; see the notes after them.", "zero_of_the_shifts": "The blank only adds HfO₂ to HfO₂, which should shift nothing, yet its vacuum step lies 0.26 ± 0.05 V from that of the stack with no layer, for an unknown cause. So the zero of these shifts is unsure by about that much, and those from the blank were mostly more negative than the measured ones.", "threshold_shift_of_all_cells_V": {"mean": -0.418, "standard_error": 0.075, "cells": 128, "mean_from_the_stack_with_no_layer": -0.153}, "r2SCAN": {"vacuum_step_hafnia_less_silica_eV": -0.647, "slab_gap_eV": 3.957, "highest_filled_state_shares": {"O": 0.95, "Si": 0.01, "Hf": 0.02, "Pm": 0.01, "W": 0.0}, "lowest_empty_state_shares": {"O": 0.36, "Si": 0.0, "Hf": 0.05, "Pm": 0.11, "W": 0.47}, "threshold_shift_V": -1.033, "largest_force_left_eV_per_angstrom": 3.891, "dopants": {"Pm": {"effective_coordination_number": 5.03, "oxygen_bond_angstrom": 2.34, "share_of_its_oxygens_on_Si": 0.5, "share_of_its_oxygens_on_Hf": 0.5}, "W": {"effective_coordination_number": 4.37, "oxygen_bond_angstrom": 1.808, "share_of_its_oxygens_on_Si": 0.0, "share_of_its_oxygens_on_Hf": 0.56}}, "Si_O_Si_bridges": 39, "oxygens_on_one_Si": 18, "O_O_bonds": 0}, "structure_from_the_learned_potentials": {"cell_angstrom": [10.5, 10.5, 30.0], "elements": "O O Si O O Si O Si Si O O O Si O O O O O O O O O O Si O O O O O Si Si O Si Si O O O O Si O O O O Si Si O Si Si Si O O Si Si O Si O O O Si O O O Si O Si O O Si O O O Si O O Hf O O O Hf O Hf O O O O O O Hf O O Hf O O O O O Hf O Hf O Hf O Hf O Hf Hf O Hf Hf Hf O Hf O O Hf O O Hf O Hf O Hf O O O O O O O O Hf Hf O Hf O O O O Hf O Hf O O O O O O O Pm Pm O O O O Pm O O Pm W O O O O Pm Pm W O", "tags": "10111001000001111011110001100110010111100010001010000010110100100001101012122121121112211211112112221122221222212121212211221221111211122221121211111111111111111111111", "positions_angstrom": [[9.12, 7.932, 13.934], [4.267, 9.809, 8.866], [1.964, 2.444, 10.437], [9.602, 10.443, 13.187], [0.46, 1.838, 10.338], [1.011, 0.326, 6.819], [6.202, 9.382, 6.946], [7.037, 8.819, 10.549], [4.406, 6.244, 7.288], [1.91, 1.123, 5.717], [3.037, 5.492, 7.678], [6.726, 3.792, 5.258], [10.164, 8.204, 6.706], [1.07, 6.298, 10.187], [4.042, 4.967, 12.578], [4.354, 1.042, 12.61], [8.682, 2.071, 11.776], [7.624, 4.59, 7.676], [2.277, 9.147, 10.37], [6.454, 10.338, 10.635], [2.297, 1.642, 14.496], [2.978, 1.259, 9.961], [8.337, 10.475, 7.936], [10.288, 6.881, 9.248], [7.386, 8.302, 8.985], [2.102, 3.785, 9.496], [8.338, 8.889, 11.534], [5.408, 3.419, 7.54], [9.9, 5.67, 8.242], [1.961, 9.041, 11.99], [1.955, 5.934, 21.012], [10.489, 1.35, 7.524], [3.357, 1.663, 6.244], [10.369, 5.622, 11.242], [8.288, 2.269, 6.604], [9.888, 4.155, 10.681], [0.187, 5.559, 12.765], [1.964, 0.02, 12.602], [9.467, 8.88, 12.716], [9.252, 4.658, 5.754], [2.946, 2.609, 7.525], [0.332, 9.541, 6.093], [2.331, 2.625, 12.007], [2.288, 4.052, 7.854], [7.985, 3.82, 6.286], [8.599, 2.178, 9.24], [9.547, 2.61, 10.515], [4.647, 9.438, 7.325], [2.808, 10.273, 9.358], [0.233, 6.815, 6.071], [1.908, 10.267, 8.043], [6.268, 4.406, 8.529], [8.918, 1.454, 7.843], [4.84, 5.424, 5.922], [2.812, 1.353, 12.994], [10.433, 8.205, 8.32], [0.46, 8.48, 12.137], [6.248, 3.876, 10.021], [7.622, 9.087, 7.6], [9.277, 6.671, 10.522], [4.16, 0.255, 6.472], [5.475, 5.844, 8.496], [8.743, 1.302, 13.279], [4.175, 7.852, 7.078], [10.364, 5.351, 6.71], [8.543, 8.26, 6.547], [1.026, 4.237, 6.852], [2.026, 6.872, 17.122], [3.015, 8.037, 17.7], [4.233, 2.712, 5.328], [5.892, 7.849, 11.215], [5.255, 3.833, 5.943], [0.711, 5.913, 19.965], [6.686, 0.748, 24.682], [8.732, 2.566, 20.767], [6.689, 4.248, 24.692], [1.435, 0.746, 24.682], [8.523, 8.532, 17.615], [2.73, 9.489, 24.313], [5.651, 7.745, 21.045], [7.064, 5.986, 20.373], [9.456, 2.496, 22.922], [8.075, 0.664, 20.108], [0.534, 1.074, 16.551], [9.249, 2.814, 18.852], [9.127, 7.748, 24.734], [6.734, 5.995, 22.73], [3.879, 4.254, 18.699], [2.604, 0.849, 20.887], [6.731, 9.498, 22.724], [1.834, 2.676, 20.65], [6.971, 1.17, 16.833], [5.216, 5.548, 19.585], [6.593, 8.587, 15.398], [6.735, 2.505, 22.728], [8.025, 6.185, 16.042], [5.195, 1.656, 16.302], [1.483, 5.992, 22.73], [2.733, 2.492, 24.316], [6.687, 7.749, 24.683], [4.22, 0.609, 19.648], [4.455, 0.001, 15.178], [7.982, 9.495, 24.308], [4.203, 9.491, 22.922], [0.069, 0.746, 23.208], [7.983, 2.494, 24.312], [3.873, 0.791, 17.607], [7.983, 5.995, 24.315], [2.731, 5.99, 24.317], [0.068, 7.745, 23.209], [3.876, 7.742, 24.74], [0.668, 2.624, 15.382], [3.881, 4.24, 24.742], [10.423, 4.106, 16.515], [5.317, 7.742, 23.212], [0.134, 0.944, 21.072], [4.205, 5.993, 22.929], [1.306, 9.746, 20.587], [1.434, 7.742, 24.685], [0.072, 4.246, 23.212], [7.517, 4.125, 20.841], [4.386, 7.789, 19.349], [9.127, 0.743, 24.733], [9.454, 9.496, 22.917], [4.812, 3.367, 17.281], [3.875, 0.737, 24.735], [1.485, 2.502, 22.729], [1.583, 3.384, 18.775], [10.453, 3.736, 21.042], [5.53, 0.58, 21.161], [6.907, 9.577, 20.636], [5.322, 4.245, 23.216], [3.894, 2.616, 19.829], [10.404, 4.481, 18.522], [8.122, 7.904, 20.354], [4.208, 2.495, 22.929], [1.481, 9.493, 22.726], [9.131, 4.243, 24.736], [5.317, 0.743, 23.21], [4.553, 5.867, 15.169], [9.894, 7.538, 19.333], [1.438, 4.245, 24.69], [3.14, 9.386, 19.745], [9.455, 5.995, 22.926], [2.781, 5.52, 17.576], [2.714, 4.513, 20.987], [2.12, 4.299, 14.812], [0.265, 8.027, 21.136], [5.588, 9.585, 13.51], [6.122, 1.922, 11.321], [0.234, 9.4, 18.905], [0.426, 6.645, 17.617], [5.952, 7.218, 17.875], [4.853, 3.056, 14.623], [8.955, 0.631, 17.826], [9.569, 2.299, 14.248], [8.699, 5.791, 19.05], [10.298, 6.239, 14.956], [7.248, 7.611, 16.714], [5.619, 9.522, 19.105], [3.191, 8.136, 12.524], [1.732, 7.439, 15.613], [7.158, 1.005, 13.439], [2.463, 9.989, 16.283], [4.024, 6.613, 11.011], [3.861, 4.533, 14.342], [2.96, 7.094, 20.645]]}, "structure_after_r2SCAN": {"cell_angstrom": [10.5, 10.5, 30.0], "elements": "O O Si O O Si O Si Si O O O Si O O O O O O O O O O Si O O O O O Si Si O Si Si O O O O Si O O O O Si Si O Si Si Si O O Si Si O Si O O O Si O O O Si O Si O O Si O O O Si O O Hf O O O Hf O Hf O O O O O O Hf O O Hf O O O O O Hf O Hf O Hf O Hf O Hf Hf O Hf Hf Hf O Hf O O Hf O O Hf O Hf O Hf O O O O O O O O Hf Hf O Hf O O O O Hf O Hf O O O O O O O Pm Pm O O O O Pm O O Pm W O O O O Pm Pm W O", "tags": "10111001000001111011110001100110010111100010001010000010110100100001101012122121121112211211112112221122221222212121212211221221111211122221121211111111111111111111111", "positions_angstrom": [[8.961, 8.215, 13.73], [4.267, 9.809, 8.866], [1.917, 2.467, 10.387], [9.721, 10.656, 13.032], [0.42, 1.833, 10.372], [1.011, 0.326, 6.819], [6.202, 9.382, 6.946], [7.147, 8.994, 10.522], [4.406, 6.244, 7.288], [1.91, 1.123, 5.717], [3.037, 5.492, 7.678], [6.726, 3.792, 5.258], [10.164, 8.204, 6.706], [1.069, 6.319, 10.183], [4.15, 5.226, 12.591], [4.357, 1.087, 12.352], [8.613, 2.232, 11.777], [7.624, 4.59, 7.676], [2.264, 9.189, 10.381], [6.486, 10.476, 10.755], [2.49, 1.897, 14.358], [2.918, 1.289, 9.903], [8.337, 10.475, 7.936], [10.288, 6.881, 9.248], [7.386, 8.302, 8.985], [2.023, 3.796, 9.45], [8.629, 9.124, 11.218], [5.408, 3.419, 7.54], [9.9, 5.67, 8.242], [2.056, 9.158, 12.027], [2.086, 6.552, 20.413], [10.489, 1.35, 7.524], [3.357, 1.663, 6.244], [10.381, 5.618, 11.211], [8.288, 2.269, 6.604], [9.892, 4.185, 10.596], [0.152, 5.498, 12.743], [1.976, 0.148, 12.6], [9.549, 9.107, 12.563], [9.252, 4.658, 5.754], [2.946, 2.609, 7.525], [0.332, 9.541, 6.093], [2.346, 2.741, 11.912], [2.288, 4.052, 7.854], [7.985, 3.82, 6.286], [8.599, 2.178, 9.24], [9.526, 2.644, 10.502], [4.647, 9.438, 7.325], [2.808, 10.291, 9.355], [0.233, 6.815, 6.071], [1.908, 10.267, 8.043], [6.268, 4.406, 8.529], [8.918, 1.454, 7.843], [4.84, 5.424, 5.922], [2.875, 1.484, 12.85], [10.433, 8.205, 8.32], [0.581, 8.53, 12.242], [6.277, 3.861, 10.011], [7.622, 9.087, 7.6], [9.277, 6.676, 10.522], [4.16, 0.255, 6.472], [5.475, 5.844, 8.496], [8.803, 1.458, 13.265], [4.175, 7.852, 7.078], [10.364, 5.351, 6.71], [8.543, 8.26, 6.547], [1.026, 4.237, 6.852], [2.15, 7.462, 16.461], [3.254, 8.572, 16.936], [4.233, 2.712, 5.328], [6.107, 7.996, 11.328], [5.255, 3.833, 5.943], [0.842, 6.529, 19.372], [6.789, 1.385, 24.053], [8.756, 3.188, 20.151], [6.792, 4.884, 24.063], [1.538, 1.383, 24.054], [8.763, 9.112, 16.908], [2.834, 10.125, 23.684], [5.74, 8.318, 20.41], [7.07, 6.636, 19.593], [9.559, 3.133, 22.294], [8.205, 1.232, 19.52], [0.788, 1.738, 16.392], [9.35, 3.362, 18.252], [9.231, 8.385, 24.106], [6.837, 6.631, 22.101], [3.918, 4.732, 17.878], [2.778, 1.446, 20.351], [6.834, 10.135, 22.096], [1.988, 3.281, 20.052], [7.163, 1.714, 16.436], [5.132, 6.063, 18.935], [6.436, 8.785, 15.099], [6.838, 3.141, 22.099], [8.192, 6.543, 15.697], [5.467, 2.033, 15.624], [1.586, 6.629, 22.101], [2.836, 3.129, 23.687], [6.79, 8.386, 24.054], [4.351, 1.219, 19.098], [4.636, 0.337, 14.885], [8.085, 10.131, 23.68], [4.306, 10.127, 22.294], [0.172, 1.383, 22.58], [8.086, 3.131, 23.684], [4.12, 1.541, 17.099], [8.086, 6.632, 23.686], [2.835, 6.626, 23.689], [0.171, 8.382, 22.58], [3.979, 8.379, 24.111], [0.878, 3.14, 15.064], [3.984, 4.877, 24.113], [10.571, 4.696, 16.029], [5.42, 8.379, 22.583], [0.29, 1.575, 20.43], [4.308, 6.629, 22.3], [1.421, 10.383, 19.979], [1.538, 8.378, 24.056], [0.175, 4.882, 22.584], [7.542, 4.736, 20.065], [4.44, 8.352, 18.729], [9.23, 1.379, 24.105], [9.557, 10.133, 22.288], [4.566, 4.015, 16.093], [3.978, 1.374, 24.107], [1.588, 3.139, 22.1], [1.771, 4.01, 18.184], [10.509, 4.336, 20.352], [5.694, 1.222, 20.545], [7.01, 10.164, 20.014], [5.425, 4.881, 22.588], [4.052, 3.23, 19.178], [10.485, 5.054, 18.039], [8.222, 8.522, 19.698], [4.311, 3.131, 22.3], [1.584, 10.13, 22.097], [9.234, 4.88, 24.107], [5.42, 1.379, 22.581], [5.05, 6.247, 14.896], [10.026, 8.161, 18.714], [1.541, 4.882, 24.062], [3.14, 10.053, 18.885], [9.558, 6.632, 22.297], [2.845, 6.144, 17.046], [2.792, 5.114, 20.465], [2.553, 4.506, 14.679], [0.371, 8.669, 20.513], [5.594, 9.707, 13.224], [6.181, 2.132, 11.504], [0.329, 10.059, 18.3], [0.566, 7.361, 17.023], [6.474, 7.65, 17.79], [5.449, 3.247, 13.838], [9.181, 1.197, 17.359], [9.659, 2.468, 14.184], [8.867, 6.406, 18.434], [10.346, 6.671, 14.646], [7.468, 8.023, 16.294], [5.676, 10.08, 18.521], [3.433, 8.404, 12.464], [1.849, 7.764, 14.914], [7.233, 1.063, 13.495], [2.641, 10.708, 16.138], [4.24, 6.802, 11.102], [4.34, 4.749, 14.354], [3.042, 7.773, 20.066]]}, "notes_on_the_results": {"known_limit": "Where our DFT code holds a lanthanide's 4f shell in the core, it uses pslibrary's PAW files with an added f projector. That projector was set by agreement with VASP, so a repeat in VASP isn't wholly independent. "}, "run_times": ["melt and quench of 2 cells with the learned potential PET-MAD, 64 runs (167 atoms): 3,200 to 5,192 s each on 4 vCPUs (AMD EPYC, Intel Xeon).", "r²SCAN relaxation in our DFT code, 128 runs (167 atoms): 168 to 844 s each on 16 vCPUs (AMD EPYC, Intel Xeon).", "HSE06 single point in our DFT code, 4 runs (167 atoms): 476 to 1,114 s each on 16 vCPUs (AMD EPYC, Intel Xeon)."]}